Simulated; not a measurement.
{"formula": "Cs6SBr4", "space_group": "R-3c", "property": "orbital make-up of the electronic states", "method": {"name": "r²SCAN+rVV10, with Löwdin's projections of the states", "program": "our DFT code", "known_error": "In our tests on 61 crystals, our DFT code and VASP agreed within 0.05 eV on a centre and 1 point on a share nine times in ten, but another choice of orbitals often changes a share by 10 to 60% of itself, and typically moves a centre by 0.1 eV, or by 0.3 for an early metal's d and 0.7 for a metal's p."}, "notes": ["Our DFT code projects the states on free atoms' orbitals, made orthogonal by Löwdin's method, and our own script averages over energy, so counts and shares are approximate.", "A shell's centre is the mean energy of the middle 80% of its filled states, over all its element's atoms, and its marks are the means around their 10% and 90% points. Its count includes its share of the bonds, so a formally empty shell has one too.", "Energies are from the valence-band top, and states are counted down to −17 eV. A shell may have gaps between its marks, so its centre is a mean and needn't be a level. Weight in a distant band can pull a mark far out, and the centre too.", "The shares of the highest filled and the lowest empty state are means over any states that are degenerate with them. Those within 0.3 eV can differ, since a flatter band nearby can outweigh that state.", "The empty d shell of Cs isn't projected on, so the other atoms' shares take in part of that weight.", "These states are calculated without spin–orbit coupling, which would split Br 4p and Cs 5p.", "The remaining notes are on the crystal's structure and ground state.", "The gap in r²SCAN+rVV10 is typically 20 to 30% too narrow, by our tests."], "caution": "Some of these results are doubtful; see the notes after them.", "structure": {"cell": {"a": 13.895, "c": 17.605}, "sites": [["Cs", "36f", 0.0363, 0.2031, 0.3925], ["S", "6b", 0, 0, 0], ["Br", "6a", 0, 0, 0.25], ["Br", "18e", 0.3879, 0, 0.25]], "relaxed_in": "r²SCAN+rVV10", "starting_structure": "a calculated one from the Alexandria database"}, "values": {"filled_shells": {"Cs 5p": {"electrons_per_atom": 6.0, "centre_eV": -8.62, "lower_mark_eV": -9.0, "upper_mark_eV": -8.2}, "S 3p": {"electrons_per_atom": 5.5, "centre_eV": -0.08, "lower_mark_eV": -0.6, "upper_mark_eV": 0.0}, "Br 4p": {"electrons_per_atom": 5.8, "centre_eV": -2.71, "lower_mark_eV": -2.9, "upper_mark_eV": -2.5}}, "shares_within_0.3_eV_of_the_valence_band_top_percent": {"S 3p": 88, "Br 4p": 1, "the rest": 11}, "shares_within_0.3_eV_of_the_conduction_band_bottom_percent": {"Br 4p": 1, "S 3p": 1, "the rest": 98}, "shares_of_the_highest_filled_state_percent": {"S 3p": 88, "Br 4p": 2, "the rest": 9}, "shares_of_the_lowest_empty_state_percent": {"the rest": 100}}, "ground_state": {"method": "r²SCAN+rVV10", "program": "our DFT code", "energy_above_hull_meV_per_atom": 66, "magnetic_order": "none"}, "notes_on_the_results": {"notes": ["The highest energy at which Cs 5p holds most of the states is −7.80 eV, and the next band begins 4.75 eV above that.", "The rest of the states lies in shells that aren't named, such as most elements' outer s, or in no orbital, as between the atoms. At the conduction-band bottom it is so large that the named shells are a poor description. Most metals' empty p shells aren't projected on, so their neighbours' counts and shares take in part of that weight."]}, "run_times": {"this_property": ["Our DFT code, r²SCAN+rVV10 single point with density of states (22 atoms, 3×3×3 k-mesh, 6×6×6 k-mesh for the density of states): 55 s on 16 vCPUs (Intel Xeon)."]}}